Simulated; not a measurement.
{"formula": "Mg8PtIn5", "space_group": "I-4m2", "property": "relaxed structure and formation energy", "method": {"name": "r²SCAN", "program": "dft", "known_error": "On alloys and other crystals with few anions or none in our tests, it missed measured formation enthalpies by 0.05 eV per atom and volumes by 1.5% on average. Its competing phases and elements may have used any of our builds. Put on one zero, their energies agreed within 0.13 meV per atom in nine of ten, but about one magnetic run in fifty ended in another state."}, "notes": ["A learned potential took the relaxation's first steps, and DFT finished it. No distortion of lower symmetry was looked for, except any that an order of spins or orbitals brings, so the crystal may be unstable against one.", "The values with spin–orbit coupling rest on a further run, with no atom moved. All the others leave it out.", "The hull is built from a list of measured and predicted phases of these elements, in the same method. Most of those were relaxed by a learned potential and then loosely by DFT, which in a few left the potential's cell as it was.", "In our tests the cohesive energies of 22 transition metals missed by 0.4 eV per atom on average, and a compound carries its elements' errors in proportion.", "The states at the Fermi level are averaged over about 0.1 eV.", "A label such as Mg1 counts that element's sites, in the structure's order.", "The formation energy is relative to hcp Mg, fcc Pt and tetragonal In.", "Our list of phases has no other structure of this formula, so none was compared."], "values": {"formation_energy_eV_per_atom": -0.213, "energy_above_hull_meV_per_atom": 64, "cohesive_energy_eV_per_atom": 2.45, "band_gap_eV": 0.0, "states_at_fermi_level_per_eV_per_atom": 0.33, "unenhanced_sommerfeld_coefficient_mJ_per_K2_per_mol_of_atoms": 0.78, "density_g_per_cm3": 5.1, "volume_Å3_per_atom": 22.41, "magnetic_order": "none", "formation_energy_with_spin_orbit_eV_per_atom": -0.21, "band_gap_with_spin_orbit_eV": 0.0, "states_at_fermi_level_with_spin_orbit_per_eV_per_atom": 0.32, "dimensions_of_bonding": 3, "is_polar": false, "nearest_neighbours_Å": {"Mg–Pt": 2.69, "Mg–In": 2.94}, "neighbours": {"Mg1": "1 Pt at 2.69 Å, 4 In (2 at 3.03 and 2 at 3.09 Å) and 4 Mg (2 at 3.04 and 2 at 3.23 Å)", "Mg2": "1 Pt at 2.81 Å, 4 In (1 at 2.94, 2 at 3.03 and 1 at 3.08 Å) and 7 Mg at 3.04 to 3.52 Å [distorted icosahedron]", "Pt": "8 Mg (4 at 2.69 and 4 at 2.81 Å)", "In1": "4 Mg at 3.08 Å", "In2": "7 Mg (1 at 2.94, 4 at 3.03 and 2 at 3.09 Å) and 2 In at 2.98 Å"}, "shortest_distances_of_other_pairs_Å": {"Pt–In": 3.49}, "lowest_mixture_of_other_formulas": [{"formula": "MgIn", "space_group": "P4/mmm", "share_of_atoms": 0.459, "formation_energy_eV_per_atom": -0.136, "structure_is_from": "the Materials Project"}, {"formula": "Mg6PtIn2", "space_group": "P-62m", "share_of_atoms": 0.459, "formation_energy_eV_per_atom": -0.354, "structure_is_from": "Alexandria"}, {"formula": "Mg7Pt4In5", "space_group": "P-6m2", "share_of_atoms": 0.082, "formation_energy_eV_per_atom": -0.631, "structure_is_from": "our own calculations"}], "energy_above_that_mixture_meV_per_atom": 64}, "structure": {"cell": {"a": 9.195, "c": 7.422}, "sites": [["Mg", "8g", 0.2072, 0.2072, 0], ["Mg", "8i", 0.1694, 0, 0.6846], ["Pt", "2a", 0, 0, 0], ["In", "2c", 0, 0.5, 0.25], ["In", "8i", 0.2826, 0, 0.3144]], "relaxed_in": "r²SCAN", "before_relaxation": {"source": "a calculated one from the Alexandria database", "space_group": "I-4m2", "cell": {"a": 9.281, "c": 7.507}, "sites": [["Mg", "8g", 0.2057, 0.2057, 0], ["Mg", "8i", 0.1667, 0, 0.6866], ["Pt", "2a", 0, 0, 0], ["In", "2c", 0, 0.5, 0.25], ["In", "8i", 0.2859, 0, 0.3221]]}}, "notes_on_the_results": {"notes": ["No moments survive from a start with parallel spins."]}, "run_times": {"relaxation_and_ground_state": ["The learned potential PET-MAD, first guess at the structure, which DFT may not use (14 atoms): 13 s on 4 vCPUs (AMD EPYC).", "r²SCAN single point, 4 runs (14 atoms): from 7 s (96 k-points, light settings) to 28 s (7×7×7 k-mesh) on 4 vCPUs (AMD EPYC), summing to 67 s.", "r²SCAN relaxation, 2 runs (14 atoms): 9 s (5×5×5 k-mesh, 5 steps) and 14 s (7×7×7 k-mesh, 4 steps) on 16 vCPUs (AMD EPYC).", "r²SCAN single point with band energies (14 atoms, 192 k-points, bands at 95 k-points): 14 s on 16 vCPUs (AMD EPYC).", "r²SCAN single point with density of states (14 atoms, 4×4×4 k-mesh, 8×8×8 k-mesh for the density of states): 11 s on 16 vCPUs (AMD EPYC).", "r²SCAN+SOC single point with density of states (14 atoms, 4×4×4 k-mesh, 8×8×8 k-mesh for the density of states): 18 s on 16 vCPUs (AMD EPYC).", "Together these used 23 vCPU-minutes."]}}